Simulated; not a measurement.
{"series": "the step H in the O vacancy → the vacancy + H on a nearby anion, in a cell of charge +1, at the O vacancy of amorphous InGa₃Zn₂O₈ in a stack of amorphous HfO₂ on amorphous InGa₃Zn₂O₈, by its depth at interface 2, amorphous InGa₃Zn₂O₈ over amorphous HfO₂", "what_changes": "its depth, and with it the local bonds and strain, which differ from site to site", "about": "These values are gathered from the members' own records, and the series may have further members that aren't given here. A pair of members is compared in the methods that have both. The methods disagree on it if two put it in opposite orders, each by more than any stated margin, and it's otherwise too close to tell if one is within that margin. Signs are counted likewise. A percentage is null where the mean size is within the margin. Agreement between methods doesn't show that they're right.", "quantities": [{"quantity": "the barrier from the start, in eV", "methods_and_checks": ["Plane-wave PAW DFT, with waves that fade out about a cutoff of 510 eV and end at 561, the one k-point (¼, ¼, ¼) and 0.01 eV of Gaussian smearing. A learned potential proposed each route, and r²SCAN and HSE06 each relaxed its ends and its elastic band, unless a member's note says otherwise. The other hybrids are single points on HSE06's path, and the other functionals on r²SCAN's. Each member has its own lowest route, so the partner atoms can differ, as well as what the series changes. A route has a start and an end. Each is this route's own local minimum, with the reactants or the products side by side, and their lowest form can lie well under it. Against 10 measured activation energies of H₂'s reaction with dangling bonds and of the H's loss, with zero-point terms, HSE06 was 0.35 eV off on average (16% of their size). That missed our marks, but beat predicting no change between like cases. The others' mean misses were: HISS 0.36 eV (17%), r²SCAN 0.39 eV (18%). At the Si and Ge of a channel, its barriers counted from H₂ in the gas were on average 0.33 eV too low (21%), and its energies to free an H atom 0.48 eV too high (18%). Some of the measured barriers count from H₂ dissolved in the oxide, which could move that first error by 0.1 eV (6%) either way. Those are all in Si, SiGe, SiC or SiO₂, and no other material's, passivant's or step's energy was checked."], "members": [{"member": "at a depth of 0.7 Å (O238, which was bonded to one Ga, one Hf and one Zn)", "note": "In HSE06 and r²SCAN an atom over 5 Å away moves by over 0.4 Å between the ends, so the energies may include a change in the stack itself. In r²SCAN another route's end, with the products placed otherwise, lies 0.30 eV under this one's, so the barrier from there is that much higher. The two paths differ in whether Ga6–O93 changes, so some of the functionals' spread may come from that.", "HSE06": 1.15, "HISS": 1.31, "r²SCAN": 1.08}, {"member": "at a depth of 1.7 Å (O133, which was bonded to two Ga, one In and one Zn)", "note": "In HSE06 the path passes a well of at least 0.32 eV, so it is more than one step, and only one of its tops was climbed. The two paths differ in whether In32–O233 changes, so some of the functionals' spread may come from that.", "HSE06": 1.21, "HISS": 1.21, "r²SCAN": 1.43}, {"member": "at a depth of 2.6 Å (O102, which was bonded to one Ga, one In and one Zn)", "note": "In r²SCAN another route's end, with the products placed otherwise, lies 0.22 eV under this one's, so the barrier from there is that much higher. The two paths differ in whether In39–O125 changes, so some of the functionals' spread may come from that.", "HSE06": 1.48, "HISS": 1.7, "r²SCAN": 1.48}, {"member": "at a depth of 6.3 Å (O122, which was bonded to three Ga and one Zn)", "HSE06": 1.31, "HISS": 1.56, "r²SCAN": 1.24}], "agreement": {"margin": 0.05, "all methods": {"on_each_member's_sign": {"agree": 4, "disagree": 0}, "on_each_pair's_order": {"agree": 3, "disagree": 2, "too_close_to_tell": 1}}, "HISS against HSE06": {"on_each_member's_sign": {"agree": 4, "disagree": 0}, "on_each_pair's_order": {"agree": 5, "disagree": 1}, "mean_difference": 0.158, "mean_absolute_difference_as_percent_of_the_mean_size": 12.2, "mean_absolute_difference_in_changes_between_members_as_percent_of_their_mean_size": 74.3}, "r²SCAN against HSE06": {"on_each_member's_sign": {"agree": 4, "disagree": 0}, "on_each_pair's_order": {"agree": 4, "disagree": 1, "too_close_to_tell": 1}, "mean_difference": 0.02, "mean_absolute_difference_as_percent_of_the_mean_size": 7.0, "mean_absolute_difference_in_changes_between_members_as_percent_of_their_mean_size": 86.2}}}, {"quantity": "the reverse barrier, in eV", "methods_and_checks": ["Plane-wave PAW DFT, with waves that fade out about a cutoff of 510 eV and end at 561, the one k-point (¼, ¼, ¼) and 0.01 eV of Gaussian smearing. A learned potential proposed each route, and r²SCAN and HSE06 each relaxed its ends and its elastic band, unless a member's note says otherwise. The other hybrids are single points on HSE06's path, and the other functionals on r²SCAN's. Each member has its own lowest route, so the partner atoms can differ, as well as what the series changes. A route has a start and an end. Each is this route's own local minimum, with the reactants or the products side by side, and their lowest form can lie well under it. Against 10 measured activation energies of H₂'s reaction with dangling bonds and of the H's loss, with zero-point terms, HSE06 was 0.35 eV off on average (16% of their size). That missed our marks, but beat predicting no change between like cases. The others' mean misses were: HISS 0.36 eV (17%), r²SCAN 0.39 eV (18%). At the Si and Ge of a channel, its barriers counted from H₂ in the gas were on average 0.33 eV too low (21%), and its energies to free an H atom 0.48 eV too high (18%). Some of the measured barriers count from H₂ dissolved in the oxide, which could move that first error by 0.1 eV (6%) either way. Those are all in Si, SiGe, SiC or SiO₂, and no other material's, passivant's or step's energy was checked."], "members": [{"member": "at a depth of 0.7 Å (O238, which was bonded to one Ga, one Hf and one Zn)", "note": "In HSE06 and r²SCAN an atom over 5 Å away moves by over 0.4 Å between the ends, so the energies may include a change in the stack itself. In r²SCAN another route's end, with the products placed otherwise, lies 0.30 eV under this one's, so the barrier from there is that much higher. The two paths differ in whether Ga6–O93 changes, so some of the functionals' spread may come from that.", "HSE06": 0.27, "HISS": 0.28, "r²SCAN": 0.19}, {"member": "at a depth of 1.7 Å (O133, which was bonded to two Ga, one In and one Zn)", "note": "In HSE06 the path passes a well of at least 0.32 eV, so it is more than one step, and only one of its tops was climbed. The two paths differ in whether In32–O233 changes, so some of the functionals' spread may come from that.", "HSE06": 1.56, "HISS": 1.46, "r²SCAN": 1.59}, {"member": "at a depth of 2.6 Å (O102, which was bonded to one Ga, one In and one Zn)", "note": "In r²SCAN another route's end, with the products placed otherwise, lies 0.22 eV under this one's, so the barrier from there is that much higher. The two paths differ in whether In39–O125 changes, so some of the functionals' spread may come from that.", "HSE06": 0.44, "HISS": 0.46, "r²SCAN": 0.34}, {"member": "at a depth of 6.3 Å (O122, which was bonded to three Ga and one Zn)", "HSE06": 2.01, "HISS": 2.09, "r²SCAN": 1.87}], "agreement": {"margin": 0.05, "all methods": {"on_each_member's_sign": {"agree": 4, "disagree": 0}, "on_each_pair's_order": {"agree": 6, "disagree": 0}}, "HISS against HSE06": {"on_each_member's_sign": {"agree": 4, "disagree": 0}, "on_each_pair's_order": {"agree": 6, "disagree": 0}, "mean_difference": 0.0025, "mean_absolute_difference_as_percent_of_the_mean_size": 4.9, "mean_absolute_difference_in_changes_between_members_as_percent_of_their_mean_size": 8.7}, "r²SCAN against HSE06": {"on_each_member's_sign": {"agree": 4, "disagree": 0}, "on_each_pair's_order": {"agree": 6, "disagree": 0}, "mean_difference": -0.0725, "mean_absolute_difference_as_percent_of_the_mean_size": 8.2, "mean_absolute_difference_in_changes_between_members_as_percent_of_their_mean_size": 8.4}}}, {"quantity": "the reaction energy, in eV", "methods_and_checks": ["Plane-wave PAW DFT, with waves that fade out about a cutoff of 510 eV and end at 561, the one k-point (¼, ¼, ¼) and 0.01 eV of Gaussian smearing. A learned potential proposed each route, and r²SCAN and HSE06 each relaxed its ends and its elastic band, unless a member's note says otherwise. The other hybrids are single points on HSE06's path, and the other functionals on r²SCAN's. Each member has its own lowest route, so the partner atoms can differ, as well as what the series changes. A route has a start and an end. Each is this route's own local minimum, with the reactants or the products side by side, and their lowest form can lie well under it. Against 10 measured activation energies of H₂'s reaction with dangling bonds and of the H's loss, with zero-point terms, HSE06 was 0.35 eV off on average (16% of their size). That missed our marks, but beat predicting no change between like cases. The others' mean misses were: HISS 0.36 eV (17%), r²SCAN 0.39 eV (18%). At the Si and Ge of a channel, its barriers counted from H₂ in the gas were on average 0.33 eV too low (21%), and its energies to free an H atom 0.48 eV too high (18%). Some of the measured barriers count from H₂ dissolved in the oxide, which could move that first error by 0.1 eV (6%) either way. Those are all in Si, SiGe, SiC or SiO₂, and no other material's, passivant's or step's energy was checked."], "members": [{"member": "at a depth of 0.7 Å (O238, which was bonded to one Ga, one Hf and one Zn)", "note": "In HSE06 and r²SCAN an atom over 5 Å away moves by over 0.4 Å between the ends, so the energies may include a change in the stack itself. In r²SCAN another route's end, with the products placed otherwise, lies 0.30 eV under this one's, so the barrier from there is that much higher. The two paths differ in whether Ga6–O93 changes, so some of the functionals' spread may come from that.", "HSE06": 0.88, "HISS": 1.03, "r²SCAN": 0.89}, {"member": "at a depth of 1.7 Å (O133, which was bonded to two Ga, one In and one Zn)", "note": "In HSE06 the path passes a well of at least 0.32 eV, so it is more than one step, and only one of its tops was climbed. The two paths differ in whether In32–O233 changes, so some of the functionals' spread may come from that.", "HSE06": -0.35, "HISS": -0.25, "r²SCAN": -0.17}, {"member": "at a depth of 2.6 Å (O102, which was bonded to one Ga, one In and one Zn)", "note": "In r²SCAN another route's end, with the products placed otherwise, lies 0.22 eV under this one's, so the barrier from there is that much higher. The two paths differ in whether In39–O125 changes, so some of the functionals' spread may come from that.", "HSE06": 1.04, "HISS": 1.24, "r²SCAN": 1.14}, {"member": "at a depth of 6.3 Å (O122, which was bonded to three Ga and one Zn)", "HSE06": -0.7, "HISS": -0.53, "r²SCAN": -0.63}], "agreement": {"margin": 0.05, "all methods": {"on_each_member's_sign": {"agree": 4, "disagree": 0}, "on_each_pair's_order": {"agree": 6, "disagree": 0}}, "HISS against HSE06": {"on_each_member's_sign": {"agree": 4, "disagree": 0}, "on_each_pair's_order": {"agree": 6, "disagree": 0}, "mean_difference": 0.155, "mean_absolute_difference_as_percent_of_the_mean_size": 20.9, "mean_absolute_difference_in_changes_between_members_as_percent_of_their_mean_size": 5.0}, "r²SCAN against HSE06": {"on_each_member's_sign": {"agree": 4, "disagree": 0}, "on_each_pair's_order": {"agree": 6, "disagree": 0}, "mean_difference": 0.09, "mean_absolute_difference_as_percent_of_the_mean_size": 12.1, "mean_absolute_difference_in_changes_between_members_as_percent_of_their_mean_size": 8.4}}}]}